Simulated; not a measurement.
{"fragment": "SiCl3CH3", "formula": "SiCH3Cl3", "face": "TiSi(210)", "about": "Part of a network of reactions for the thermal atomic layer deposition of TiSi on itself. The slab was cut from the crystal at rev-vdW-DF2's lattice (a = 6.520, b = 3.632, c = 4.994 Å), and is 8.2 Å thick, with its lowest 56% of atoms held and Si outermost. In rev-vdW-DF2 it had the lowest surface energy of 38 endings of 9 low-index faces that aren't polar, each in its smallest cell, at chemical potentials midway between those of the film's equilibria with its two neighbouring solids. In rev-vdW-DF2's tests of this slab with Cl, CO and an adatom, a finer k-mesh than the energies' moved an energy of adsorption by up to 0.005 eV (0.3%), a wider cell (where the site was the same) by 0.006 eV (0.4%), and more held layers by 0.03 eV (1.6%), where the percentages are of those energies' mean size.", "method": "Plane-wave PAW DFT. rev-vdW-DF2 made the structures and vibrations, from starts that learned potentials proposed, and r²SCAN+rVV10, optB88-vdW and RPBE are single points on those structures. optB88-vdW is close kin to rev-vdW-DF2, so their agreement shows little, and RPBE has no dispersion, so it binds large fragments too weakly. A star marks what is adsorbed. Each fragment is alone in its cell on a clean face, where a film that grows is crowded and rough. Energies are electronic, with no zero-point energy unless they say so. The slab is Ti32Si32, with its lowest 36 atoms held, in a cell of 0.97 nm² by 27.5 Å, with a dipole correction. Its k-mesh is 2×2 shifted for structures and 3×3 shifted for energies, which are extrapolated from a Gaussian smearing of 0.2 eV. Each energy had a search for lower electronic states. rev-vdW-DF2's also tested for a magnet, and the other methods have spin only where it found one. Free molecules and solids were relaxed in rev-vdW-DF2 too, in cells and meshes of their own, and each method has one cutoff for them and the slab. Atoms count as bonded within 1.22 times the sum of their covalent radii plus 0.1 Å, and hollows of different stacking aren't told apart. Wavenumbers are with the slab held still, so by the reduced mass the stretch of a bond to one of its atoms is too low, by up to about half where that atom is much the lighter.", "search": "The learned potential PET-MAD relaxed 112 starts, which were made by bringing the free molecule down onto the face, so a form that lies behind a barrier isn't among them. It then tried 96 changes to the lowest. Another learned potential relaxed 144 more starts. DFT relaxed 5 of the proposed structures.", "known_errors": ["Against 9 binding energies of H, O and small molecules on Ru, Rh and Ir, derived from measurements, the mean absolute error was 0.33 eV (29% of the mean size) in rev-vdW-DF2, 0.49 (43%) in r²SCAN+rVV10, 0.33 (29%) in optB88-vdW and 0.29 (25%) in RPBE. In rev-vdW-DF2, all of them were too strong. RPBE's error is mostly that of NH₃ and two alkanes, which it binds too weakly or not at all. In rev-vdW-DF2, 7 differences between them of over 0.2 eV (0.61 on average) were 25% off, and 100% had the right sign. So rev-vdW-DF2 missed our pass mark (0.2 eV and 25%, with differences under 50% off and 85% right in sign). Trends between faces are barely tested. No measured case had a halogen, a precursor or a large ligand, or was on Mo or a compound.", "A random 75 early fragments were searched again, about three times as hard and from another seed. In rev-vdW-DF2 that found a state over 0.1 eV lower (3% of a mean formation energy) in 6 of them, by at most 0.8 eV. The larger ones among them had had about 50 to 65 starts on PET-MAD, where later ones have 112."], "adsorption_energy_eV": {"reaction": "SiCl3CH3(g) → SiCl3CH3*", "rev-vdW-DF2": -0.62, "r²SCAN+rVV10": -0.64, "optB88-vdW": -0.72, "RPBE": 0.18, "range": "0.90 eV, 167% of their mean size (0.10 eV without RPBE)", "signs": "differ, but only by RPBE's"}, "formation_energy_eV": {"reaction": "CH4(g) + SiH4(g) + 3 HCl(g) → SiCl3CH3* + 4 H2(g)", "rev-vdW-DF2": -3.0, "r²SCAN+rVV10": -3.13, "optB88-vdW": -3.17, "RPBE": -1.78, "range": "1.39 eV, 50% of their mean size (0.17 eV without RPBE)", "signs": "agree"}, "desorption": {"about": "Whole, by detailed balance with an ideal gas, assuming that every collision sticks with no barrier, on 15 sites a nm². It may react sooner. The adsorbate's atoms vibrate harmonically on a rigid slab, with imaginary modes and those under 50 cm⁻¹ raised to that, which understates the entropy of what is loosely bound.", "°C": [200, 300, 400], "rev-vdW-DF2_zero_point_change_on_adsorbing_eV": 0.01, "free_energy_of_adsorption_at_10_Pa_eV": {"rev-vdW-DF2": [0.6, 0.84, 1.08], "r²SCAN+rVV10": [0.58, 0.83, 1.06], "optB88-vdW": [0.51, 0.75, 0.99]}, "log10_rate_constant_per_s": {"rev-vdW-DF2": [10.2, 11.2, 11.8], "r²SCAN+rVV10": [10.0, 11.0, 11.7], "optB88-vdW": [9.2, 10.4, 11.1], "range": [1.0, 0.8, 0.7]}, "unbound_at_this_structure_or_too_weakly_bound_for_a_rate_in": ["RPBE"]}, "in_rev-vdW-DF2": {"bonded": "Cl to 1 Ti", "bonds_to_the_slab_Å": {"Cl8–Ti(s)": [2.7]}, "own_bonds_Å": {"C1–H2": 1.1, "C1–H3": 1.1, "C1–H4": 1.1, "C1–Si5": 1.84, "Si5–Cl6": 2.05, "Si5–Cl7": 2.05, "Si5–Cl8": 2.11}, "bader_charge_e": -0.08, "bader_charges_e": {"C1": -0.76, "H2": 0.05, "H3": 0.05, "H4": 0.04, "Si5": 2.8, "Cl6": -0.76, "Cl7": -0.73, "Cl8": -0.77}, "work_function_eV": {"clean": 4.59, "with_it": 4.07}, "d_band_centre_of_the_bonded_atoms_when_clean_eV": 0.99, "largest_move_of_a_slab_atom_Å": 0.1, "wavenumbers_cm-1": "19 26 33 48 60 75 143 149 169 205 211 218 403 505 556 737 788 795 1241 1388 1394 2937 3019 3036", "poses_and_their_eV_above_it_on_the_structures_mesh": [["Cl to 1 Ti", 0.0], ["Cl to 1 Ti", 0.03]], "structure_Å": "C1 0.00 0.00 3.76; H2 0.25 0.41 2.77; H3 -0.85 0.56 4.18; H4 0.87 0.11 4.42; Si5 -0.45 -1.78 3.61; Cl6 1.07 -2.94 2.86; Cl7 -1.04 -2.56 5.41; Cl8 -2.13 -2.02 2.36; Ti(s) -1.86 -1.70 -0.31"}, "run_times": ["a search for a fragment's poses with the learned potential PET-MAD (72 atoms): 370 s on 16 vCPUs (Intel Xeon).", "relaxations with a learned potential, and not DFT (72 atoms): 16 s on one shared H100.", "rev-vdW-DF2 relaxation of a slab, 6 runs (64 to 72 atoms): 52 to 256 s each on 16 vCPUs (AMD EPYC, Intel Xeon).", "rev-vdW-DF2 single point on a slab, with a search for lower electronic states, 3 runs (64 to 72 atoms): 33 to 312 s each on 16 vCPUs (AMD EPYC, Intel Xeon).", "r²SCAN+rVV10 single point on a slab, with a search for lower electronic states, 2 runs (64 to 72 atoms): 89 to 694 s each on 16 vCPUs (AMD EPYC, Intel Xeon).", "optB88-vdW single point on a slab, with a search for lower electronic states, 2 runs (64 to 72 atoms): 43 to 60 s each on 16 vCPUs (AMD EPYC, Intel Xeon).", "RPBE single point on a slab, with a search for lower electronic states, 2 runs (64 to 72 atoms): 31 to 33 s each on 16 vCPUs (AMD EPYC).", "rev-vdW-DF2 force constants of an adsorbate by finite differences in the DFT code, 2 runs (72 atoms): 326 to 776 s each on 16 vCPUs (AMD EPYC, Intel Xeon)."]}